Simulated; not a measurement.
{"material": "amorphous In₅₃Sn₃₄Ga₁₃ oxide", "nominal_atomic_percent": {"Ga": 4.87, "In": 19.85, "O": 62.55, "Sn": 12.73}, "how_its_cells_were_made": "The learned potential PET-MAD-S 1.6 cooled 6 melts of about 98 atoms (starting temperature 3600 to 4200 K) at 80 to 240 K/ps, with its pressure corrected to DFT's, to 45% of their starting temperature, and then to 300 K in a few ps. VASP, in r²SCAN+rVV10 without spin, then relaxed each glass's atoms and volume at 0 K. Springs kept the hot anions from pairing. So fast a quench leaves more disorder than a real glass has, and the composition may really crystallise or unmix.", "cell": "Number 3 of 6. One cell's values scatter about the glass's.", "atoms_in_the_cell": {"Ga": 5, "In": 19, "O": 60, "Sn": 12}, "structure": {"method": "A learned potential's quench, last relaxed in r²SCAN+rVV10 by our DFT code.", "cubic_cell_side_angstrom": 10.757, "positions_angstrom": {"Ga": [[5.67, 10.15, 0.05], [3.47, 1.53, 0.95], [8.26, 2.97, 2.98], [9.37, 10.15, 6.1], [0.26, 4.56, 4.36]], "In": [[3.84, 2.29, 4.09], [0.58, 10.1, 0.77], [9.34, 5.82, 1.7], [10.31, 0.76, 3.76], [8.17, 8.24, 0.26], [10.45, 8.0, 3.74], [6.66, 0.28, 2.88], [3.7, 4.65, 10.09], [10.43, 8.49, 8.79], [7.41, 4.18, 8.31], [1.32, 1.94, 9.6], [5.82, 7.97, 2.68], [2.59, 9.14, 3.45], [4.83, 9.82, 5.66], [8.92, 1.15, 10.29], [2.57, 4.27, 6.62], [0.96, 3.2, 1.67], [1.86, 0.21, 6.4], [5.92, 5.02, 5.48]], "O": [[0.91, 10.05, 8.29], [8.25, 1.31, 3.96], [2.71, 1.01, 8.29], [5.35, 0.3, 7.32], [5.11, 0.68, 1.31], [2.55, 1.8, 2.56], [3.6, 7.65, 4.66], [9.71, 6.99, 10.08], [5.92, 8.5, 6.89], [1.76, 7.3, 2.58], [1.03, 8.65, 5.28], [3.82, 3.87, 8.21], [1.15, 3.88, 8.49], [5.76, 4.48, 10.62], [3.15, 10.68, 4.71], [5.91, 6.1, 3.69], [1.69, 4.45, 3.17], [9.54, 7.86, 1.87], [10.19, 2.93, 3.25], [9.58, 9.83, 10.43], [3.72, 6.43, 7.25], [3.11, 9.23, 7.14], [5.93, 3.07, 6.89], [5.59, 1.25, 4.52], [2.37, 0.31, 0.03], [6.92, 8.15, 9.28], [0.6, 3.53, 5.83], [3.96, 5.83, 1.86], [7.68, 2.76, 9.74], [10.23, 1.66, 8.65], [6.81, 9.47, 1.36], [7.07, 0.1, 9.71], [1.95, 5.76, 10.59], [4.33, 6.73, 10.03], [5.25, 3.18, 2.1], [10.47, 4.51, 0.52], [3.99, 4.42, 4.79], [2.55, 3.04, 0.2], [6.94, 6.78, 1.31], [0.01, 1.48, 0.65], [10.7, 0.73, 5.84], [9.91, 5.89, 3.79], [7.81, 0.33, 6.55], [9.28, 9.61, 4.36], [7.16, 3.64, 4.41], [6.08, 9.42, 4.06], [7.88, 4.34, 1.84], [1.7, 5.82, 5.38], [7.72, 1.64, 1.47], [8.92, 9.06, 7.49], [0.87, 6.93, 7.99], [8.45, 3.12, 6.68], [4.76, 1.87, 9.89], [9.45, 4.79, 8.39], [0.74, 10.06, 2.8], [6.43, 5.75, 7.41], [3.97, 8.71, 1.8], [4.58, 9.36, 9.58], [1.72, 8.58, 10.47], [3.13, 2.2, 6.11]], "Sn": [[6.22, 2.53, 0.35], [2.92, 7.3, 0.74], [5.3, 7.22, 8.34], [10.24, 3.2, 7.41], [0.24, 5.52, 9.52], [7.01, 9.82, 7.99], [7.14, 1.99, 5.64], [5.96, 5.09, 1.88], [4.46, 2.01, 7.84], [2.74, 9.85, 9.13], [2.2, 7.49, 6.47], [2.99, 5.92, 3.69]]}}, "density": {"method": "The volume that VASP's r²SCAN+rVV10 gave after the learned potential's quench.", "known_error": "It was 4% from the measured density (root mean square) in 45 oxide glasses and dense films.", "g_per_cm3": 6.56}, "thermal_conductivity": {"method": "Calculated by the harmonic theory of Allen and Feldman, in r²SCAN+rVV10 without spin, by our plane-wave PAW DFT code. That relaxed the cell's atoms again at its volume, to 0.003 eV/Å, and found its force constants by perturbation theory, at 500 eV and Γ. They were interpolated to 4×4×4 wavevectors, with the long-ranged forces of the Born charges. A mode's diffusivity sums its couplings to the others by the heat flux, and we gave that sum's delta function a Gaussian's standard deviation of 1.1 meV, which is four spacings of the lower half of the modes. The modes have Bose–Einstein statistics, and the structure is frozen at every temperature. Anharmonicity, the long free paths of sound waves, any electrons' heat and a film's interfaces are left out.", "known_error": "It usually reads low, and it failed its check on films. For about 55 bulk oxide glasses at room temperature, it gave a median 0.8 of the measured value, and 0.65 to 1.1 for eight in ten. About a quarter of those were measured as diffusivities, which we multiplied by our own heat capacities. For 19 oxide and nitride films the median was 0.8 too, but that range was 0.5 to 1.6, and it predicted the changes between one laboratory's films no better than assuming none. In–Zn and In–Ga–Zn oxides read 0.45 to 0.75, and no oxide of Hf or Zr could be checked. Other temperatures are nearly unchecked, and the cold values can be much lower still, as Si₃N₄'s was at 100 K.", "at_300_k_w_per_m_k": 0.795, "along_x_y_and_z_at_300_k_w_per_m_k": [0.755, 0.801, 0.829], "by_temperature_w_per_m_k": {"100 K": 0.436, "150 K": 0.576, "200 K": 0.676, "250 K": 0.746, "300 K": 0.795, "400 K": 0.854, "500 K": 0.887, "600 K": 0.906}}, "dielectric_response": {"method": "Perturbation theory in r²SCAN+rVV10 by our DFT code, on a shifted 2×2×2 mesh, with the ions' part from the harmonic modes at Γ. One soft mode can dominate that part in a cell.", "known_error": "These weren't themselves checked against measurements. In 356 oxide cells both constants were a median 2% above those of a method in VASP, whose static constant erred by about 25% against measured oxides. That one was 1.6 to 1.8 times too high for five of nine films with much La or Zr, and only 0.4 to 0.6 of the four highest measured constants, those of Nb₂O₅, SrTa₂O₆, LaLuO₃ and a bismuth borate.", "electronic_dielectric_constant": 4.24, "static_dielectric_constant": 16.0, "mean_born_charges_e": {"Ga": 2.99, "In": 3.32, "O": -2.11, "Sn": 4.04}}, "notes_on_the_results": {"remarks": ["1 of the 6 melts showed Bragg peaks at first, and ended amorphous only when cooled again, faster."]}, "run_times": ["r²SCAN+rVV10 relaxation, perturbation theory with a field and Allen–Feldman sums in our DFT code (96 atoms): 607 s on 16 vCPUs (AMD EPYC)."]}